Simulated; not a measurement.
{"formula": "Rb3NaBe2F8", "space_group": "P-3m1", "property": "refractive index and optical absorption", "method": {"name": "r²SCAN by independent particles, moved to HSE06's gap, without excitons, local fields, phonons or spin–orbit coupling", "program": "dft", "known_error": "In our tests on 54 crystals with direct gaps over 1.2 eV, it missed the refractive index measured below the gap by 3% on average, while Abbe numbers were about a quarter too high, and absorption near the edge was often only half the measured."}, "notes": ["The onsets rest on HSE06's gap, which is too narrow in such halides, and leave out excitons, which lower a real edge and so take back part of that error. In our tests on five, that gap lay from 1.5 eV under the measured edge of absorption to 0.3 above it.", "The remaining notes are on the crystal's structure and ground state.", "The gap of a halide in r²SCAN is typically 25 to 35% too narrow, by our tests."], "structure": {"cell": {"a": 5.722, "c": 7.452}, "sites": [["Rb", "1a", 0, 0, 0], ["Rb", "2d", "1/3", "2/3", 0.3232], ["Na", "1b", 0, 0, 0.5], ["Be", "2d", "1/3", "2/3", 0.7585], ["F", "2d", "1/3", "2/3", 0.9617], ["F", "6i", 0.1857, 0.8143, 0.6816]], "relaxed_in": "r²SCAN", "starting_structure": "a measured one from the Crystallography Open Database"}, "values": {"refractive_index_at_long_wavelengths": 1.4, "electronic_permittivity": 1.96, "refractive_index_at_589_nm": 1.4, "birefringence_at_long_wavelengths": 0.002, "birefringence_at_589_nm": 0.002, "abbe_number": 120, "onset_of_direct_absorption_at_1_per_μm_eV": 9.52, "onset_above_band_gap_eV": 0.45, "onset_of_direct_absorption_at_10_per_μm_eV": 10.18, "direct_absorption_at_589_nm_per_μm": 0, "efficiency_of_an_ideal_solar_cell_0.5_μm_thick_by_direct_absorption_percent": 0.0}, "ground_state": {"method": "r²SCAN", "program": "dft", "energy_above_hull_meV_per_atom": 0, "magnetic_order": "none"}, "notes_on_the_results": {"notes": ["Every transition is moved up by 1.31 eV, which makes the least direct gap 9.15 eV, as in HSE06. The band gap in HSE06 is 9.07 eV, and without phonons nothing is absorbed between the two.", "The transition across r²SCAN's least direct gap, at Γ, is weak: its Kane energy 2|p|²/m is 0.58 eV, as a mean over polarisations (0.88 across c and 0.00 along c). That is summed over the 2 transitions within about 0.03 eV of the lowest. The first transition at that point whose mean Kane energy is 1 eV or more lies 0.47 eV higher.", "Direct absorption that is under 1 per μm, but can still matter in a thick piece, begins at the least direct gap of 9.15 eV.", "Some polarisation reaches 1 per μm at 9.33 eV, and at 9.69 eV all of them do, a spread of 0.36 eV. By axis, it is first reached at 9.33 eV across c and 9.69 eV along c.", "Up to 16 eV, the mean ε₂, smoothed, has a peak of 1.6 at 12.9 eV."]}, "run_times": {"this_property": ["HSE06 single point with band energies (14 atoms, 36 k-points, bands at 3 k-points): 12 s on 16 vCPUs (AMD EPYC).", "r²SCAN single point with independent-particle optics, 2 runs (14 atoms, 100 k-points): 10 s (1 k-point for the optics, 36 empty bands) and 4.1 min (55 empty bands) on 4 vCPUs (AMD EPYC).", "Together these used 20 vCPU-minutes."]}}